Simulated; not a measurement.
{"formula": "SrLu2O4", "space_group": "Pnma", "property": "point defect", "of": {"defect": "O vacancy", "site": ["O", "4c", 0.4816, 0.25, 0.2832]}, "method": {"name": "HSE06 supercell at one k-point, with the atoms held where r²SCAN left them after a search in PBEsol, and corrected for its size", "program": "VASP 6.6.1, with our DFT code for the band gap and the permittivities, and pydefect 0.10.1 for the correction", "known_error": "Seven anion vacancies' levels were 0.5 eV from measured ones on average."}, "notes": ["The remaining notes are on the crystal's structure and ground state.", "The gap in r²SCAN is typically 20 to 30% too narrow, by our tests."], "caution": "Some of these results are doubtful; see the notes after them.", "structure": {"cell": {"a": 9.965, "b": 3.331, "c": 11.73}, "sites": [["Sr", "4c", 0.2462, 0.25, 0.1508], ["Lu", "4c", 0.0739, 0.25, 0.3883], ["Lu", "4c", 0.0786, 0.25, 0.8912], ["O", "4c", 0.0757, 0.25, 0.5762], ["O", "4c", 0.2902, 0.25, 0.8306], ["O", "4c", 0.3776, 0.25, 0.521], ["O", "4c", 0.4816, 0.25, 0.2832]], "relaxed_in": "r²SCAN", "starting_structure": "a calculated one from the Open Quantum Materials Database"}, "values": {"host_band_gap_eV": 5.3, "stable_charges": [2, 1, 0], "further_charges_may_be_stable": true, "transition_levels": [{"charges": "+2/+1", "above_valence_band_eV": 2.81, "below_conduction_band_eV": 2.49}, {"charges": "+1/0", "above_valence_band_eV": 3.95, "below_conduction_band_eV": 1.35}]}, "ground_state": {"method": "r²SCAN", "program": "our DFT code", "energy_above_hull_meV_per_atom": 0, "magnetic_order": "none"}, "notes_on_the_results": {"notes": ["Charges from +2 to 0 were calculated, in a supercell of 84 atoms whose images lie 10.0 Å apart. There, at one mean-value k-point, away from Γ, VASP relaxed eight defect structures with PBEsol, and then, with r²SCAN, the best at each charge that the defect held. A relaxation stops, often at its first step in the second functional, once it is predicted to gain under 4 meV more in the first or 8 meV in the second, and that gain is counted. One that runs out of steps may have up to 50 meV left. The size correction (after Kumagai and Oba) uses a static permittivity of 15.9 to 17.7 by axis. Of three sites it is on the one that is lowest at a charge of +2, by 0.01 and 0.83 eV in PBEsol. Its other charges were started only there, and on another site its levels may differ. Of the four sites that O has, only three were calculated.", "VASP then ran HSE06 on three of the defect's structures and on the perfect cell, with the atoms held. Those are the states that were stable in r²SCAN or might become so, and the hybrid hasn't tested any other charge. The valence-band top is the perfect cell's highest level, moved by r²SCAN's step from its k-point to the true top, and the gap of 5.3 eV is HSE06's by our DFT code.", "As the Fermi level rises through the gap, the defect's charge goes from +2 to +1, then 0. (+2/+1) lies 2.81 eV above the valence-band top and 2.49 eV below the conduction-band bottom. (+1/0) lies 3.95 eV above the valence-band top and 1.35 eV below the conduction-band bottom. No negative state was found to be stable in the gap.", "Counting from the valence-band top, the study from r²SCAN's energies, in the same gap, has (+2/+1) at 2.82 eV; (+1/0) at 4.00 eV.", "At a charge of +2, its 3 nearest Lu (at first 2.18 to 2.21 Å away) move about 0.25 Å outwards. At a charge of +1, with one unpaired electron and 57% of the atoms' spin on three Lu, its 3 nearest Lu (at first 2.18 to 2.21 Å away) move about 0.1 Å outwards. At a charge of 0, its 3 nearest Lu (at first 2.18 to 2.21 Å away) move about 0.05 Å inwards.", "No run was made at a negative charge, since the search stops where PBEsol shows no level of the defect's own for more electrons, so such a state isn't ruled out.", "HSE06 often makes so wide a gap too narrow, by a few tenths of an eV or, in the widest, by over 2 eV, so levels may lie further from one edge or both than is given, and one just inside the true gap may be missed.", "The remaining notes are on the crystal's structure and ground state.", "Learned potentials relaxed some other structures of this formula and put them higher, and DFT didn't calculate them, so one may still be lower."]}, "run_times": {"this_property": ["Our DFT code, r²SCAN single point (28 atoms, 24 k-points): 17 s on 4 vCPUs (AMD EPYC).", "Our DFT code, HSE06 single point (28 atoms, 12 k-points): 86 s on 16 vCPUs (AMD EPYC).", "Our DFT code, r²SCAN single point with band energies (28 atoms, 48 k-points, bands at 4 k-points): 30 s on 4 vCPUs (AMD EPYC).", "Our DFT code, r²SCAN DFPT Γ-point phonons, permittivity and Born charges with their ground state (28 atoms, 24 k-points, further k-points of its own for the field's response): 2.2 min on 16 vCPUs (AMD EPYC).", "pydefect, finite-size charge corrections, 10 runs: 2 to 4 s each on 4 vCPUs (AMD EPYC), summing to 26 s.", "Its runs, timed or not, include those on the perfect crystal, and the semilocal search for the defect's structures."]}}